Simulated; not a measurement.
{"formula": "Zn2VO4(OH)", "space_group": "Pnma", "property": "a calculation that gave no result", "of": {"calculation": "Bader's analysis"}, "method": {"name": "Bader's analysis, for the crystal as relaxed in r²SCAN", "program": "dft"}, "notes": ["The remaining notes are on the crystal's structure and ground state.", "In our tests on thirteen oxides of pentavalent V, the gap in r²SCAN was from 13% narrower than the measured one to 30% wider, and more often wider."], "structure": {"cell": {"a": 14.601, "b": 6.002, "c": 8.857}, "sites": [["Zn", "4c", 0.0749, 0.25, 0.0872], ["Zn", "4c", 0.2907, 0.25, 0.1538], ["Zn", "8d", 0.1397, 0.5053, 0.3726], ["V", "4c", 0.0753, 0.25, 0.6869], ["V", "4c", 0.3398, 0.25, 0.5177], ["O", "4c", 0.0612, 0.25, 0.3156], ["O", "4c", 0.0998, 0.25, 0.8725], ["O", "4c", 0.2556, 0.25, 0.3721], ["O", "4c", 0.2775, 0.25, 0.9254], ["O", "4c", 0.4411, 0.25, 0.4349], ["O", "4c", 0.4597, 0.25, 0.8442], ["O", "8d", 0.1224, 0.0125, 0.6086], ["O", "8d", 0.1677, 0.5117, 0.1294], ["H", "4c", 0.2136, 0.25, 0.8911], ["H", "4c", 0.4986, 0.25, 0.148]], "relaxed_in": "r²SCAN", "starting_structure": "a calculated one from the Materials Project"}, "ground_state": {"method": "r²SCAN", "program": "dft", "energy_above_hull_meV_per_atom": 0, "magnetic_order": "none"}, "notes_on_the_results": {"notes": ["The DFT code has no result, since this run didn't finish."]}, "run_times": {"this_calculation": ["r²SCAN single point with Bader charges, stopped by an error, 3 runs (72 atoms, 60 k-points): 5.5 to 14 min each on 16 vCPUs, summing to 29 min."]}}